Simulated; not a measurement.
{"formula": "RbNF6", "space_group": "R-3", "property": "spin–orbit splittings at the band edges", "method": {"name": "r²SCAN with spin–orbit coupling", "program": "dft", "known_error": "In our tests on 11 semiconductors with no atom heavier than tellurium, r²SCAN's split-off energies were typically 5% under the measured ones (in Carrier and Wei, arXiv:cond-mat/0403409), while its gaps are usually too narrow, and its spin splittings have had only one test against measurement (Sakano et al., arXiv:1205.3005)."}, "notes": ["The bands, and so the gap, were made self-consistent with spin–orbit coupling, with no atom moved.", "The crystal has an inversion, which with time reversal keeps every level twofold, so no band's spins are split.", "Coordinates of k are in the reciprocal axes of the conventional cell.", "The remaining notes are on the crystal's structure and ground state.", "The gap of a halide in r²SCAN is typically 25 to 35% too narrow, by our tests."], "values": {"r²SCAN_gap_without_the_coupling_eV": 2.67, "r²SCAN_gap_with_the_coupling_eV": 2.67, "valence_top_at": "zone-boundary point k = (0.5, 0, 0.5)", "conduction_bottom_at": "Γ", "valence_spin_splitting_meV": 0, "valence_spin_splitting_coefficient_α_eV_Å": 0, "conduction_spin_splitting_meV": 0, "conduction_spin_splitting_coefficient_α_eV_Å": 0}, "structure": {"cell": {"a": 7.214, "c": 7.187}, "sites": [["Rb", "3a", 0, 0, 0], ["N", "3b", 0, 0, 0.5], ["F", "18f", 0.0481, 0.1958, 0.6258]], "relaxed_in": "r²SCAN", "starting_structure": "a calculated one, made by putting other elements into a structure from the Materials Project or the Crystallography Open Database and relaxing it with the learned potential PET-OMat"}, "ground_state": {"method": "r²SCAN", "program": "dft", "energy_above_hull_meV_per_atom": 256, "magnetic_order": "none"}, "notes_on_the_results": {"notes": ["Without the coupling, the valence edge at the zone-boundary point k = (0.5, 0, 0.5) has three levels within 186 meV. With it, the second pair of levels there lies 78 meV lower than the first, and the third 191 meV lower. The closest fit to one threefold level has a split-off energy of 35 meV. That doesn't count as a value, since unrelated levels can fit so small an energy by chance.", "Without the coupling, the conduction edge isn't a threefold level that lies clear of the other bands, so it gets no split-off energy."]}, "run_times": {"this_property": ["r²SCAN+SOC single point with band energies (8 atoms, 100 k-points, with a search for the band edges over many further k-points): 10 s on 16 vCPUs (AMD EPYC)."]}}